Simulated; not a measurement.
{"formula": "La3RuGe", "space_group": "Pm", "property": "electric field gradients and quadrupole couplings", "method": {"name": "r²SCAN", "program": "dft", "known_error": "In our tests on 74 crystals, none a known magnet or with a U, 83 quadrupole couplings lay typically 10% from the measured ones, but small ones can be far off, and in four salts with nearly degenerate d orbitals Fe's Mössbauer splittings were mostly 1.6 to 3 times too large."}, "notes": ["The gradients are for atoms at rest. Vzz is the tensor's principal value of largest size. A coupling is the size of eQVzz/h, for the isotope's tabulated quadrupole moment Q (Stone, IAEA, INDC(NDS)-0833, 2021). A site's number counts its element's sites in the structure's order.", "The gradients are those of the magnetic state, whose order, uneven filling of the orbitals or slight distortion can give a site a gradient or an asymmetry that the structure's symmetry forbids. Where it makes a site's atoms differ, the largest is given. An NQR line leaves out the hyperfine field of that order, which would split it.", "The remaining notes are on the crystal's structure and ground state.", "The crystal's structure is within 0.1 Å of space group Amm2."], "caution": "The crystal's structure or ground state is in some doubt; see the notes after the results.", "values": {"sites": {"La1": {"Vzz_1e21_V_per_m2": 26.9, "asymmetry": 0.31, "Vzz_axis": "towards a neighbouring Ru", "isotope": "139La", "quadrupole_coupling_size_MHz": 134, "highest_NQR_line_MHz": 28.4}, "La2": {"Vzz_1e21_V_per_m2": 12.3, "asymmetry": 0.3, "Vzz_axis": "along a", "isotope": "139La", "quadrupole_coupling_size_MHz": 61.2, "highest_NQR_line_MHz": 13.0}, "La3": {"Vzz_1e21_V_per_m2": 12.2, "asymmetry": 0.32, "Vzz_axis": "along c", "isotope": "139La", "quadrupole_coupling_size_MHz": 61.0, "highest_NQR_line_MHz": 12.9}, "La4": {"Vzz_1e21_V_per_m2": 28.0, "asymmetry": 0.19, "Vzz_axis": "along b", "isotope": "139La", "quadrupole_coupling_size_MHz": 139, "highest_NQR_line_MHz": 29.7}, "La5": {"Vzz_1e21_V_per_m2": -4.48, "asymmetry": 0.53, "Vzz_axis": "at 73° to its shortest bond (to Ru)", "isotope": "139La", "quadrupole_coupling_size_MHz": 22.3, "highest_NQR_line_MHz": 4.64}, "La6": {"Vzz_1e21_V_per_m2": -4.18, "asymmetry": 0.62, "Vzz_axis": "at 72° to its shortest bond (to Ru)", "isotope": "139La", "quadrupole_coupling_size_MHz": 20.8, "highest_NQR_line_MHz": 4.28}, "Ru1": {"Vzz_1e21_V_per_m2": 12.9, "asymmetry": 0.79, "isotope": "101Ru", "quadrupole_coupling_size_MHz": 143, "highest_NQR_line_MHz": 39.2}, "Ru2": {"Vzz_1e21_V_per_m2": -10.4, "asymmetry": 0.49, "isotope": "101Ru", "quadrupole_coupling_size_MHz": 116, "highest_NQR_line_MHz": 33.3}, "Ge1": {"Vzz_1e21_V_per_m2": -3.05, "asymmetry": 0.4, "isotope": "73Ge", "quadrupole_coupling_size_MHz": 14.5, "highest_NQR_line_MHz": 2.38}, "Ge2": {"Vzz_1e21_V_per_m2": -3.02, "asymmetry": 0.41, "isotope": "73Ge", "quadrupole_coupling_size_MHz": 14.3, "highest_NQR_line_MHz": 2.36}}}, "structure": {"cell": {"a": 8.17, "b": 4.805, "c": 8.189, "beta": 117.83}, "sites": [["La", "1a", 0, 0, 0], ["La", "1a", 0.1499, 0, 0.5571], ["La", "1a", 0.5575, 0, 0.1478], ["La", "1b", 0.3068, 0.5, 0.3056], ["La", "1b", 0.5855, 0.5, 0.838], ["La", "1b", 0.8368, 0.5, 0.5849], ["Ru", "1a", 0.417, 0, 0.4149], ["Ru", "1a", 0.7203, 0, 0.7225], ["Ge", "1b", 0.2403, 0.5, 0.888], ["Ge", "1b", 0.8891, 0.5, 0.2414]], "relaxed_in": "r²SCAN", "starting_structure": "a calculated one from the Open Quantum Materials Database"}, "ground_state": {"method": "r²SCAN", "program": "dft", "energy_above_hull_meV_per_atom": 31, "magnetic_order": "ferromagnetic", "kind_of_order_is_decided_in_this_method": false}, "notes_on_the_results": {"notes": ["At Ru1, Ru2, Ge1 and Ge2, a coarser mesh of k-points may change the gradient by up to a quarter, or by 0.04 × 10²¹ V/m² where it is small.", "The remaining notes are on the crystal's structure and ground state.", "DFT often gives a metal weak moments that the real one lacks, so this one's may not be real."]}, "run_times": {"this_property": ["r²SCAN single point with electric field gradients, 2 runs (10 atoms, spin-polarised): 3.1 min (704 k-points) and 5.0 min (1,440 k-points) on 16 vCPUs (AMD EPYC)."]}}